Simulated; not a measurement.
{"material": "amorphous Nb₀.₆Hf₀.₄O₁.₆₇N₀.₄₂ on InGaAs₂", "family": "amorphous insulators on silicon, germanium and other cubic channels", "design": {"channel": "InGaAs2", "host": "Nb", "guest": "Hf", "share": 0.4, "nitrogen": 0.2}, "what": "band alignment of amorphous Nb₀.₆Hf₀.₄O₁.₆₇N₀.₄₂ and InGaAs₂(001), as the mean of 10 stacks", "method": "A stack is periodic, with two abrupt interfaces on InGaAs₂(001), and has no native oxide, interlayer, hydrogen or fixed charge. Both of the channel's faces end in Ga and In. The insulator has just enough extra anions to take the electrons of the faces' cut bonds. The channel is an unstrained, ordered cell of eight atoms, and not a random alloy. The insulator was melted and quenched between the faces by the learned potential PET-MAD, with every mass set to 25 u, under restraints that keep the channel whole, its back bonds free of anions, the anions apart and the film unpolarised. Then r²SCAN relaxed it for up to about eight steps at one k-point, with the channel's inner planes held, and lined up the two sides by the potentials at their atoms. The insulator's edges are medians over 6 cells of the glass alone, which PET-MAD quenched and r²SCAN relaxed. They are from PBE0 with 1/ε∞ of exact exchange, in one snapshot of PET-MAD's zero-point and 300 K vibrations. The channel's edges are HSE06's at r²SCAN's lattice, with the valence edge raised as spin–orbit coupling raises r²SCAN's. The code is our DFT code, but for the channel's lattice and spin–orbit shift and the glass's ε∞, which are VASP's. The optical permittivity is from r²SCAN in VASP.", "check_against_measurements": {"summary": "This method failed its check, against internal photoemission from one group on 12 channels and photoemission from seven groups on silicon. Between channels, a change in the insulator's conduction edge over the channel's valence edge was 0.68 eV off (root mean square), where 0.5 was allowed and predicting no change gives 0.70. A change of insulator was 0.69 eV off for electrons, against 0.64, and 0.87 for holes, against 0.92. Without silica, both were about twice as far off as predicting no change. Against internal photoemission, the conduction edges of insulators other than silica lay 0.5 eV too low on silicon, on average, and 0.5 eV too high on germanium. Barriers for holes were 0.7 eV too high on average, and Al₂O₃'s and HfO₂'s on silicon 0.9 to 2.3 eV too high. Nine of the alloy channels weren't compared, SiGe among them. The channel's gap, which the barrier for electrons subtracts, is unchecked, as are the density, the permittivity and the bonds.", "properties": {}}, "caveats": ["The potential feels no long-range field, and it sets where the ions near the interface end up, and so the interface's dipole. Melting eight pairs again in r²SCAN moved their mean barriers by up to 0.7 eV, and the standard errors leave that out.", "A stack has a gap if r²SCAN gives it over 0.3 eV at its one k-point. The others are averaged in, and the mean is unsound if they are the majority.", "By our own rule, a cell is partly crystallised if its cations' strongest Bragg peak is over half a perfect crystal's. Glassy ones have 0.15 to 0.4 of it, and some lie between.", "The hybrid's gaps of these glasses can miss those of real films by about 2 eV either way. Silica's is 9.9 eV against a measured 8.9 (Afanas'ev and Stesmans, 2000)."], "percent_of_stacks_with_a_gap": 100.0, "channel_gap_ev": 0.52, "values": {"electron_barrier_ev": 1.334, "hole_barrier_ev": 2.033, "insulator_gap_ev": 3.888}, "standard_errors_of_sampling": {"electron_barrier_ev": 0.072, "hole_barrier_ev": 0.059, "insulator_gap_ev": 0.072}, "standard_deviation_between_stacks_ev": 0.143, "with_the_glass_edges_from": {"r2scan": {"electron_barrier_ev": 0.88, "hole_barrier_ev": 1.419}, "hse06": {"electron_barrier_ev": 1.185, "hole_barrier_ev": 1.936}, "dielectric_dependent_pbe0_at_rest": {"electron_barrier_ev": 1.418, "hole_barrier_ev": 2.101}}, "partly_crystallised_but_counted_with_the_rest": {"stacks": "0 of 10", "cells_of_the_glass": "0 of 6"}, "definitions": "The barrier for holes is the channel's valence edge less the insulator's, and that for electrons is the insulator's conduction edge less the channel's. By our own rule, the glass's valence edge passes over one filled level for every 20 anions, which in oxides usually puts it 0.2 to 0.7 eV under the highest, and with nitrogen can put it further. Its conduction edge passes over up to as many empty levels that are spread over fewer than ten atoms.", "run_times": ["r²SCAN and HSE06 on the channel's crystal in our DFT code (8 atoms): 279 s on 16 vCPUs (AMD EPYC).", "melt, quench and vibrations of the glass with PET-MAD, 6 runs (102 atoms): 808 to 2,005 s each on 4 vCPUs (AMD EPYC, Intel Xeon).", "r²SCAN relaxation of the glass in our DFT code, 6 runs (102 atoms): 357 to 1,742 s each on 16 vCPUs (Intel Xeon).", "levels of the glass in our DFT code, once with HSE06 and twice with dielectric-dependent PBE0, 6 runs (102 atoms): 383 to 773 s each on 16 vCPUs (Intel Xeon).", "melt and quench of the insulator on the channel with PET-MAD, 10 runs (238 atoms): 601 to 1,536 s each on 16 vCPUs (AMD EPYC, Intel Xeon).", "r²SCAN relaxation of the stack in our DFT code, 10 runs (238 atoms): 359 to 952 s each on 16 vCPUs (Intel Xeon)."]}